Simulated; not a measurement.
{"property": "XPS core-level shifts at a defect", "host": "silicon", "formula": "Si", "space_group": "Fd-3m", "defect": "an interstitial Nb", "symbol": "Nb_i(-1)", "charge": -1, "series": ["Core-level shifts of the host's atoms around an interstitial guest in silicon"], "method": "Every value is calculated by DFT, and not measured, in the plane-wave PAW program VASP 6.6.1. The cell has 216 sites, on a lattice from r²SCAN in our DFT code, with one mean-value k-point, a cutoff of 320 eV and the PAW files Nb_sv and Si_GW. The start is the lowest state of this charge in an earlier search of many sites, shapes and spins, in r²SCAN and HSE06. Its relaxation is in the meta-GGA r²SCAN, as a closed shell. That state's bonds, charges and core levels are used to choose at most three atoms, within 5.5 Å of the defect. On that structure, r²SCAN, the screened hybrid HSE06 and the GGA PBEsol give each one's binding energy as the difference of two total energies (ΔSCF), without and with a whole core hole. Its electron leaves the cell, the valence electrons relax, and the atoms and the other core electrons are held. The hole has no spin, and there is no spin–orbit coupling. Such an energy holds a constant of the PAW file, so only its shift is given, from a reference in the same supercell. Our own code aligns each cell with the perfect one by its far atoms' core levels, and takes out the potential of a charged defect's images, as Kumagai and Oba's point charges (Phys. Rev. B 89, 195205) in the crystal's calculated static permittivity. The warm-ups start from neutral atoms' density, which in a charged cell draws a harmless warning from VASP's mixer (BRMIX).", "definitions": "A positive shift is to a higher binding energy. It's that between two peaks of one sample, with one Fermi level, in the limit of few defects. A defect that moves the Fermi level also moves all the peaks together, which isn't counted. A charged defect's own potential is counted, with no screening by free carriers or by a nearby defect of the other sign. The initial-state part is from the Kohn–Sham core level in the ground state, and the screening part is the rest, which is negative where the electrons screen the hole better than at the reference. The final state is the one that an SCF with a closed shell reached, and there are no satellites, widths or intensities. Few atoms lie beside a dilute defect, so a shift doesn't show that its peak could be seen. A small v is a vacancy.", "lab_check": "This method missed its lab check, whose mark was a mean miss of 25%. On 36 shifts of a host's atom with one or two known bonds changed, r²SCAN's mean miss was 0.63 eV, or 56% of the measured shifts' mean size (59% in HSE06 and 52% in PBEsol). Of the 34 that were measured at 0.3 eV or more, it gave 33 the right sign and 1 almost no shift, but it gave the smaller shift of Si–H in silicon the wrong sign. All are lines of O, C, Si, Ge or As, so no metal's line was checked, and none was measured at a lone defect in a bulk crystal. They are of the same bond at a surface, at an interface or in a film, where its strain, screening and charge differ. Our shift was too large in 13 of the 14 where our defect was charged (mostly O–H), and too small in 15 of the 22 where it was neutral. On 6 shifts between two forms of a guest, mostly in heavily doped or implanted samples, r²SCAN's mean miss was 2.55 eV (89%), with every sign right. Most of that miss is from two shifts in SiO₂ between forms of opposite charge, which it made about 2.5 times too large.", "known_error": "In our tests in r²SCAN, a cell about twice as large moved 35 shifts at 16 charged defects by a mean 0.02 eV (1.5% of their mean size) and at most 0.08, and 12 shifts at 6 neutral ones by a mean 0.04 eV (6%) and at most 0.15, at a deep defect in silicon. A cutoff of 600 eV with harder PAW files for the light elements moved 20 shifts by a mean 0.01 eV (0.7%). Like atoms' core levels in the perfect cells differ by up to 0.04 eV, and mostly by under 0.01, so a shift of under 0.1 eV means little. Searching 47 defects again, with three times the random moves, found a state that was over 0.1 eV lower at 5 of their 154 stable charges (3%), all in oxides.", "notes": ["Nb's own line isn't given, as this defect is the reference for Nb's other forms in this crystal.", "With one k-point, atoms that should be alike beside a deep defect in silicon can differ in their places and shifts, and the most shifted of them is the one given. ", "In our tests on a few gas molecules, the frozen core of this PAW file for Si made Si 2p shifts about 10% larger than all-electron ΔSCF's in PySCF with bonds to F or Cl, and about 20% with bonds to O."], "lines": [{"line": "Si 2p", "atom": "Si6", "which": "the Si whose bonds the defect changes most, or one of several such, which is on or near a site of its own, 2.8 Å from the nearest part of the defect", "neighbours_in_r²SCAN": "4 Si at 2.34 to 2.42 Å and 1 Nb at 2.77 Å", "against": "the line of Si in the perfect crystal", "shift_eV": {"r²SCAN": -0.37, "HSE06": -0.4, "PBEsol": -0.31}, "agreement_between_methods": "The three methods agree on the sign. They span 0.09 eV, or 25% of their mean size.", "parts_in_r²SCAN_eV": {"initial_state": -0.25, "screening": -0.12}, "alignment_and_images_included_in_r²SCAN_eV": -0.13, "reference_sites_in_r²SCAN": [{"neighbours": "4 Si at 2.36 Å"}]}], "structure_in_r²SCAN": {"shape": "One Nb lies between the sites, with 10 Si at 2.44 to 2.77 Å.", "largest_force_eV_per_Å": 0.02, "triplet_above_the_closed_shell_at_this_structure_and_k_point_eV": 0.42, "nearest_and_most_shifted_atoms": {"columns": "atom, x, y and z (Å from the defect's middle), and initial-state shift (eV; Si 2p) from its own site in the perfect crystal, or for one of the defect's own atoms from its reference", "rows": ["Nb1 0.000 0.000 0.000 –", "Si2 1.410 1.411 -1.410 +0.06", "Si3 1.420 -1.422 1.423 +0.06", "Si4 -1.423 -1.423 -1.420 +0.06", "Si5 -1.423 1.422 1.423 +0.06", "Si6 2.768 -0.004 0.004 -0.25", "Si7 -0.004 -0.004 -2.768 -0.25", "Si8 -0.005 2.768 0.006 -0.25", "Si9 -2.769 0.009 -0.007 -0.25", "Si10 0.007 0.010 2.769 -0.25", "Si11 0.008 -2.769 -0.009 -0.25", "Si12 4.077 1.363 1.373 -0.24", "Si13 -1.373 1.363 -4.077 -0.24", "Si14 4.078 -1.373 -1.362 -0.24", "Si15 1.362 -1.373 -4.077 -0.24", "Si16 -1.373 4.078 -1.362 -0.23", "Si17 2.724 -2.727 -2.724 -0.25", "Si18 2.724 2.724 2.728 -0.24"]}, "primitive_cell_Å": ["0.0000 2.7221 -2.7221", "-2.7221 -2.7221 0.0000", "0.0000 2.7221 2.7221"], "supercell_matrix": [[-3, -6, -3], [-3, 0, 3], [-3, 0, -3]], "nearest_image_Å": 16.3}, "run_times": ["r²SCAN relaxation in VASP, with core levels and a triplet's single point (217 atoms): 1,022 s on 16 vCPUs (AMD EPYC).", "r²SCAN relaxation of the perfect cell in VASP, with core levels and Bader charges (216 atoms): 466 s on 16 vCPUs (AMD EPYC).", "r²SCAN single point in VASP, and its Bader charges in critic2 (216 atoms): 447 s on 16 vCPUs (Intel Xeon).", "r²SCAN single points without a core hole and with each, in VASP, from a semilocal warm-up, 2 runs (216 to 217 atoms): 488 to 492 s each on 16 vCPUs (AMD EPYC, Intel Xeon).", "HSE06 single point without a core hole, in VASP, from a semilocal warm-up, 2 runs (216 to 217 atoms): 1,175 to 1,251 s each on 16 vCPUs (AMD EPYC, Intel Xeon).", "HSE06 single point with a core hole, in VASP, from a semilocal warm-up, 2 runs (216 to 217 atoms): 870 to 952 s each on 16 vCPUs (AMD EPYC).", "PBEsol single points without a core hole and with each, in VASP, from a semilocal warm-up, 2 runs (216 to 217 atoms): 252 to 297 s each on 16 vCPUs (AMD EPYC).", "PBEsol single point without a core hole, in VASP, from a semilocal warm-up (216 atoms): 156 s on 16 vCPUs (AMD EPYC)."]}